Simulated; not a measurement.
{"formula": "Ba2PdO4", "space_group": "I4/mmm", "property": "orbital make-up of the electronic states", "method": {"name": "r²SCAN, with Löwdin's projections of the states", "program": "our DFT code", "known_error": "In our tests on 61 crystals, our DFT code and VASP agreed within 0.05 eV on a centre and 1 point on a share nine times in ten, but another choice of orbitals often changes a share by 10 to 60% of itself, and typically moves a centre by 0.1 eV, or by 0.3 for an early metal's d and 0.7 for a metal's p."}, "notes": ["Our DFT code projects the states on free atoms' orbitals, made orthogonal by Löwdin's method, and our own script averages over energy, so counts and shares are approximate.", "A shell's centre is the mean energy of the middle 80% of its filled states, over all its element's atoms, and its marks are the means around their 10% and 90% points. Its count includes its share of the bonds, so a formally empty shell has one too.", "What a shell has below the lowest energy that is counted, as in the 2s bands of N, O and F, is left out, so its count can be short.", "Energies are from the Fermi level, and states are counted down to −12 eV, or −17 for Ba 5p. A shell may have gaps between its marks, so its centre is a mean and needn't be a level. Weight in a distant band can pull a mark far out, and the centre too.", "Densities of states are of both spins, and are converged to about 5%, except beside narrow peaks and in dips. Those at the Fermi level are averaged over about 0.1 eV, so beside a steep edge they take in its tail.", "The rest of the states lies in shells that aren't named, such as most elements' outer s, or in no orbital, as between the atoms. Most metals' empty p shells aren't projected on, so their neighbours' counts and shares take in part of that weight.", "The empty d shell of Ba is projected on for the shares, and not for the counts.", "The d shell of Ba is wide enough to take in part of the neighbours' states, so its weight at the Fermi level can be too high.", "These states are calculated without spin–orbit coupling, which would split Ba 5p.", "The remaining notes are on the crystal's structure and ground state.", "Without a U, r²SCAN can turn an insulating oxide or halide with moments into a metal.", "r²SCAN can give a metal moments that are too large, or that the real one lacks, and can choose the wrong order."], "caution": "The crystal's structure or ground state is in some doubt; see the notes after the results.", "structure": {"cell": {"a": 4.07, "c": 13.164}, "sites": [["Ba", "4e", 0, 0, 0.3573], ["Pd", "2a", 0, 0, 0], ["O", "4c", 0, 0.5, 0], ["O", "4e", 0, 0, 0.1544]], "relaxed_in": "r²SCAN", "starting_structure": "a calculated one from the Alexandria database"}, "values": {"filled_shells": {"Ba 5p": {"electrons_per_atom": 5.9, "centre_eV": -10.77, "lower_mark_eV": -11.2, "upper_mark_eV": -9.6}, "Pd 4d": {"electrons_per_atom": 7.9, "centre_eV": -3.69, "lower_mark_eV": -5.7, "upper_mark_eV": -0.4}, "O 2p": {"electrons_per_atom": 5.1, "centre_eV": -2.01, "lower_mark_eV": -5.1, "upper_mark_eV": -0.4}}, "states_at_the_fermi_level_per_eV_per_atom": 0.53, "mean_states_per_eV_per_atom_in_ranges_from_the_fermi_level": {"−1.5 to 0 eV": 1.2, "−0.3 to 0 eV": 0.79, "0 to 0.3 eV": 0.27, "0 to 1.5 eV": 0.12}, "shares_at_the_fermi_level_percent": {"O 2p": 54, "Pd 4d": 36, "Ba 5d": 3, "the rest": 7}, "states_at_the_fermi_level_per_eV_per_atom_of_its_element": {"Ba 5d": 0.049, "Pd 4d": 1.32, "O 2p": 0.5}}, "ground_state": {"method": "r²SCAN", "program": "our DFT code", "energy_above_hull_meV_per_atom": 46, "magnetic_order": "ferromagnetic", "kind_of_order_is_decided_in_this_method": false}, "notes_on_the_results": {"notes": ["Within 1.5 eV of the Fermi level the density of states, per eV and atom and averaged over about 0.1 eV, is highest (1.55) at −1.15 eV. It stays above half of that from −2.03 to −0.18 eV, which reaches beyond those 1.5 eV. Within 1.5 eV of the Fermi level it is lowest (0.070) at +1.00 eV.", "The remaining notes are on the crystal's structure and ground state.", "The magnetic order is undecided, since the lowest states are too close to rank with confidence."]}, "run_times": {"this_property": ["Our DFT code, r²SCAN single point with density of states, 4 runs (7 atoms, 17×17×17 k-mesh for the density of states, spin-polarised): from 40 s (9×9×9 k-mesh) to 65 s (14×14×14 k-mesh) on 16 vCPUs, summing to 3.5 min.", "Of these, the runs added for the analysis of the shells (methods run: r²SCAN) used 28 vCPU-minutes.", "Of these, the runs added for the analysis of the Fermi level (methods run: r²SCAN) used 28 vCPU-minutes.", "A calculation may also rest on runs that weren't added for it."]}}